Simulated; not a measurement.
{"formula": "Ti5NiZn4", "space_group": "P4/mmm", "property": "orbital make-up of the electronic states", "method": {"name": "r²SCAN, with Löwdin's projections of the states", "program": "our DFT code", "known_error": "In our tests on 61 crystals, our DFT code and VASP agreed within 0.05 eV on a centre and 1 point on a share nine times in ten, but another choice of orbitals often changes a share by 10 to 60% of itself, and typically moves a centre by 0.1 eV, or by 0.3 for an early metal's d and 0.7 for a metal's p."}, "notes": ["Our DFT code projects the states on free atoms' orbitals, made orthogonal by Löwdin's method, and our own script averages over energy, so counts and shares are approximate.", "A shell's centre is the mean energy of the middle 80% of its filled states, over all its element's atoms, and its marks are the means around their 10% and 90% points. Its count includes its share of the bonds, so a formally empty shell has one too.", "In our tests against measurement (in arXiv:1505.05245 and arXiv:2007.11150), r²SCAN put the d states of Zn and Cd 1.6 to 3.2 eV too high.", "Energies are from the Fermi level, and states are counted down to −12 eV, or −17 for Ti 3d and Zn 3d. A shell may have gaps between its marks, so its centre is a mean and needn't be a level. Weight in a distant band can pull a mark far out, and the centre too.", "Densities of states are of both spins, and are converged to about 5%, except beside narrow peaks and in dips. Those at the Fermi level are averaged over about 0.1 eV, so beside a steep edge they take in its tail.", "The rest of the states lies in shells that aren't named, such as most elements' outer s, or in no orbital, as between the atoms. Most metals' empty p shells aren't projected on, so their neighbours' counts and shares take in part of that weight.", "The remaining notes are on the crystal's structure and ground state.", "r²SCAN can give a metal moments that are too large, or that the real one lacks, and can choose the wrong order."], "caution": "The crystal's structure or ground state is in some doubt; see the notes after the results.", "structure": {"cell": {"a": 2.813, "c": 18.91}, "sites": [["Ti", "1a", 0, 0, 0], ["Ti", "2g", 0, 0, 0.2047], ["Ti", "2g", 0, 0, 0.4101], ["Ni", "1d", 0.5, 0.5, 0.5], ["Zn", "2h", 0.5, 0.5, 0.1023], ["Zn", "2h", 0.5, 0.5, 0.3068]], "relaxed_in": "r²SCAN", "starting_structure": "a calculated one from the Alexandria database"}, "values": {"filled_shells": {"Ti 3d": {"electrons_per_atom": 3.1, "centre_eV": -1.56, "lower_mark_eV": -4.2, "upper_mark_eV": -0.3}, "Ni 3d": {"electrons_per_atom": 8.8, "centre_eV": -2.51, "lower_mark_eV": -3.5, "upper_mark_eV": -1.3}, "Zn 3d": {"electrons_per_atom": 9.9, "centre_eV": -7.25, "lower_mark_eV": -7.6, "upper_mark_eV": -6.9}}, "states_at_the_fermi_level_per_eV_per_atom": 0.69, "mean_states_per_eV_per_atom_in_ranges_from_the_fermi_level": {"−1.5 to 0 eV": 0.85, "−0.3 to 0 eV": 0.62, "0 to 0.3 eV": 0.67, "0 to 1.5 eV": 0.76}, "shares_at_the_fermi_level_percent": {"Ti 3d": 74, "Ni 3d": 8, "Zn 3d": 1, "the rest": 17}, "states_at_the_fermi_level_per_eV_per_atom_of_its_element": {"Ti 3d": 1.01, "Ni 3d": 0.56, "Zn 3d": 0.015}}, "ground_state": {"method": "r²SCAN", "program": "our DFT code", "energy_above_hull_meV_per_atom": 28, "magnetic_order": "ferrimagnetic", "kind_of_order_is_decided_in_this_method": false}, "notes_on_the_results": {"notes": ["Within 1.5 eV of the Fermi level the density of states, per eV and atom and averaged over about 0.1 eV, is highest (1.01) at the upper end of that range. Within 1.5 eV of the Fermi level it is lowest (0.58) at −0.20 eV.", "The remaining notes are on the crystal's structure and ground state.", "The crystal's relaxation moved far from the starting structure.", "The magnetic order is undecided, since the lowest states are too close to rank with confidence."]}, "run_times": {"this_property": ["Our DFT code, r²SCAN single point with density of states (10 atoms, 507 k-points, 2,116-point k-mesh for the density of states, spin-polarised): 28 s on 16 vCPUs (AMD EPYC)."]}}